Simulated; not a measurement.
{"formula": "Sc5TeSe5", "space_group": "C2/m", "property": "electric field gradients and quadrupole couplings", "method": {"name": "r²SCAN", "program": "dft", "known_error": "In our tests on 74 crystals, 83 quadrupole couplings of various elements lay typically 10% from the measured ones, and within 25% four times in five, though small ones can be far off."}, "notes": ["The gradients are for atoms at rest. Vzz is the tensor's principal value of largest size. A coupling is the size of eQVzz/h, for the isotope's tabulated quadrupole moment Q (Stone, IAEA, INDC(NDS)-0833, 2021). A site's number counts its element's sites in the structure's order.", "Spin–orbit coupling is left out, which can move the gradients at and beside Te. In our tests it moved some heavy elements' by next to nothing, and Bi's in Bi₂Se₃ by over half."], "caution": "Some of these results are doubtful; see the notes after them.", "values": {"sites": {"Sc1": {"Vzz_1e21_V_per_m2": -1.22, "asymmetry": 0.56, "Vzz_axis": "along b (towards a neighbouring Te)", "isotope": "45Sc", "quadrupole_coupling_size_MHz": 6.5, "highest_NQR_line_MHz": 1.35}, "Sc2": {"Vzz_1e21_V_per_m2": 0.81, "asymmetry": 0.68, "Vzz_axis": "along b (towards a neighbouring Se)", "isotope": "45Sc", "quadrupole_coupling_size_MHz": 4.3, "highest_NQR_line_MHz": 0.875}, "Sc3": {"Vzz_1e21_V_per_m2": 1.8, "asymmetry": 0.19, "Vzz_axis": "along b (towards a neighbouring Se)", "isotope": "45Sc", "quadrupole_coupling_size_MHz": 9.59, "highest_NQR_line_MHz": 2.05}, "Te": {"Vzz_1e21_V_per_m2": 2.83, "asymmetry": 0.84}, "Se1": {"Vzz_1e21_V_per_m2": -8.37, "asymmetry": 0.26}, "Se2": {"Vzz_1e21_V_per_m2": -4.1, "asymmetry": 0.55}, "Se3": {"Vzz_1e21_V_per_m2": -4.76, "asymmetry": 0.06}}}, "structure": {"cell": {"a": 12.274, "b": 5.544, "c": 7.8, "beta": 108.07}, "sites": [["Sc", "2a", 0, 0, 0], ["Sc", "4i", 0.3288, 0, 0.6474], ["Sc", "4i", 0.3326, 0, 0.1849], ["Te", "2b", 0, 0.5, 0], ["Se", "2d", 0, 0.5, 0.5], ["Se", "4i", 0.1613, 0, 0.3335], ["Se", "4i", 0.1724, 0, 0.8406]], "relaxed_in": "r²SCAN", "starting_structure": "a calculated one from the Alexandria database"}, "ground_state": {"method": "r²SCAN", "program": "dft", "energy_above_hull_meV_per_atom": 70, "magnetic_order": "none"}, "notes_on_the_results": {"notes": ["At Sc1, a coarser mesh of k-points changes the gradient by 6%.", "At Sc2, a coarser mesh of k-points changes the gradient by 13%.", "At Te, Se1, Se2 and Se3, a coarser mesh of k-points may change the gradient by up to a quarter, or by 0.04 × 10²¹ V/m² where it is small.", "Where the asymmetry is near 1, Vzz's sign and axis say little."]}, "run_times": {"this_property": ["r²SCAN single point with electric field gradients, 2 runs (11 atoms): 13 s (405 k-points) and 24 s (864 k-points) on 16 vCPUs (AMD EPYC)."]}}